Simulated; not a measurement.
{"formula": "Ca2LaSiN", "space_group": "P4/mmm", "property": "band gap", "method": {"name": "HSE06, without phonons or spin–orbit coupling", "program": "dft", "known_error": "In our tests HSE06 closed several narrow gaps, of up to 0.3 eV, and an optical one of 0.75 eV. A zero can also be false where the real crystal has a lower symmetry."}, "notes": ["The calculation keeps the crystal's symmetry, so it could miss a gap that needs orbitals or charges to order, or atoms to pair."], "caution": "The crystal's structure or ground state is in some doubt; see the notes after the results.", "structure": {"cell": {"a": 4.793, "c": 5.008}, "sites": [["Ca", "2e", 0, 0.5, 0.5], ["La", "1a", 0, 0, 0], ["Si", "1c", 0.5, 0.5, 0], ["N", "1b", 0, 0, 0.5]], "relaxed_in": "r²SCAN", "starting_structure": "a calculated one from the Open Quantum Materials Database"}, "values": {"band_gap_eV": 0.0}, "ground_state": {"method": "r²SCAN", "program": "dft", "energy_above_hull_meV_per_atom": 0, "band_gap_eV": 0.0, "magnetic_order": "none"}, "notes_on_the_results": {"notes": ["The valence and conduction bands overlap, by at least 0.43 eV.", "The remaining notes are on the crystal's structure and ground state.", "The ground state's bands, in r²SCAN, touch or overlap only slightly, and that functional can close a real gap."]}, "run_times": {"this_property": ["HSE06 single point with band energies (5 atoms, 128 k-points, bands at 3 k-points): 57 s on 16 vCPUs (Intel Xeon)."]}}